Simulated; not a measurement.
{"formula": "Ba2TaO5", "space_group": "Pnma", "property": "band gap and magnetic moments under pressure", "method": {"name": "r²SCAN, from cells of slightly less and more volume with the shape and atoms relaxed, at 0 K", "program": "dft", "known_error": "In our tests of r²SCAN on nine mostly stiff crystals without moments, the gap's dE/d ln V was on average 1.0 eV from the measured one and its dE/dP 7 meV per GPa, though a soft crystal's error per GPa can be many times that, and those tests say nothing of a magnet's slopes."}, "notes": ["The slopes leave out spin–orbit coupling, which can change them.", "The remaining notes are on the crystal's structure and ground state.", "Where the moments lie on non-metals, the gap in r²SCAN can be far narrower than a hybrid functional's.", "r²SCAN can choose the wrong magnetic order, or give one to a crystal that really has none."], "caution": "The crystal's structure or ground state is in some doubt; see the notes after the results.", "values": {"gap_slope_with_pressure_meV_per_GPa": -20.4, "gap_slope_with_log_volume_eV": 1.68, "least_direct_gap_slope_with_log_volume_eV": 1.79, "log_moment_slope_with_log_volume": 0.05, "hydrostatic_bulk_modulus_GPa": 82.5}, "structure": {"cell": {"a": 7.632, "b": 5.863, "c": 11.457}, "sites": [["Ba", "4c", 0.0205, 0.25, 0.2165], ["Ba", "4c", 0.3346, 0.25, 0.9158], ["Ta", "4c", 0.3034, 0.25, 0.5623], ["O", "4a", 0, 0, 0], ["O", "4c", 0.2248, 0.25, 0.402], ["O", "4c", 0.4955, 0.25, 0.6763], ["O", "8d", 0.1685, 0.0059, 0.6171]], "relaxed_in": "r²SCAN", "starting_structure": "a calculated one from the Alexandria database"}, "ground_state": {"method": "r²SCAN", "program": "dft", "energy_above_hull_meV_per_atom": 86, "band_gap_eV": 1.09, "band_gap_with_spin_orbit_eV": 1.09, "magnetic_order": "ferromagnetic", "kind_of_order_is_decided_in_this_method": false}, "notes_on_the_results": {"notes": ["With 2% less and more volume (steps of 0.02 in ln V), and the shape and atoms relaxed, in the same magnetic order, the pressure changes by +1.74 and −1.56 GPa, which is a bulk modulus of 82.5 GPa. Each 1% of volume changes a by 0.36%, b by 0.32% and c by 0.31%.", "The r²SCAN gap changes by −34 meV when squeezed and by +34 meV when stretched, so dE/d ln V is 1.68 eV and dE/dP is −20.4 meV per GPa.", "The least direct gap changes by −36 meV when squeezed and by +36 meV when stretched, so its dE/d ln V is 1.79 eV and its dE/dP is −21.7 meV per GPa.", "The integral of the spin density's size, which is 0.15 μB per atom, changes by −0.10% when squeezed and by +0.10% when stretched, so d ln m/d ln V is 0.05. The net moment doesn't change.", "The remaining notes are on the crystal's structure and ground state.", "The magnetic order is undecided, since the lowest states are too close to rank with confidence."]}, "run_times": {"this_property": ["r²SCAN relaxation in a fixed cell, 6 runs (32 atoms, 80 k-points, spin-polarised): from 45 s (7 steps) to 82 s (6 steps) on 16 vCPUs (AMD EPYC), summing to 6.3 min.", "r²SCAN single point with band energies, 3 runs (32 atoms, 80 k-points, bands at 34 k-points, spin-polarised): 37 to 45 s each on 16 vCPUs (AMD EPYC), summing to 2.1 min.", "Together these used 2.2 vCPU-hours."]}}